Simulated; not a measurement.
{"formula": "Ba2RhCuSb2", "space_group": "P-6m2", "property": "electric field gradients and quadrupole couplings", "method": {"name": "r²SCAN+rVV10", "program": "dft", "known_error": "In our tests on 74 crystals, 83 quadrupole couplings of various elements lay typically 10% from the measured ones, and within 25% four times in five, though small ones can be far off."}, "notes": ["The gradients are for atoms at rest. Vzz is the tensor's principal value of largest size. A coupling is the size of eQVzz/h, for the isotope's tabulated quadrupole moment Q (Stone, IAEA, INDC(NDS)-0833, 2021). A site's number counts its element's sites in the structure's order.", "Spin–orbit coupling is left out, which can move the gradients at and beside Sb. In our tests it moved some heavy elements' by next to nothing, and Bi's in Bi₂Se₃ by over half."], "caution": "Some of these results are doubtful; see the notes after them.", "values": {"sites": {"Ba": {"Vzz_1e21_V_per_m2": -7.6, "asymmetry": 0.0, "isotope": "137Ba", "quadrupole_coupling_size_MHz": 43.4, "highest_NQR_line_MHz": 21.7}, "Rh": {"Vzz_1e21_V_per_m2": 4.96, "asymmetry": 0.0}, "Cu": {"Vzz_1e21_V_per_m2": 7.63, "asymmetry": 0.0, "Vzz_axis": "along c", "isotope": "63Cu", "quadrupole_coupling_size_MHz": 40.6, "highest_NQR_line_MHz": 20.3}, "Sb1": {"Vzz_1e21_V_per_m2": -11.5, "asymmetry": 0.0, "isotope": "121Sb", "quadrupole_coupling_size_MHz": 151, "highest_NQR_line_MHz": 45.2}, "Sb2": {"Vzz_1e21_V_per_m2": 4.36, "asymmetry": 0.0, "isotope": "121Sb", "quadrupole_coupling_size_MHz": 57.3, "highest_NQR_line_MHz": 17.2}}}, "structure": {"cell": {"a": 4.503, "c": 9.841}, "sites": [["Ba", "2g", 0, 0, 0.2484], ["Rh", "1c", "1/3", "2/3", 0], ["Cu", "1f", "2/3", "1/3", 0.5], ["Sb", "1d", "1/3", "2/3", 0.5], ["Sb", "1e", "2/3", "1/3", 0]], "relaxed_in": "r²SCAN+rVV10", "starting_structure": "a calculated one from the Open Quantum Materials Database"}, "ground_state": {"method": "r²SCAN+rVV10", "program": "dft", "energy_above_hull_meV_per_atom": 83, "magnetic_order": "none"}, "notes_on_the_results": {"notes": ["By Löwdin's projections, Cu's d orbitals hold 9.78 electrons, and dxy + dx²−y² − (dxz + dyz)/2 − dz² is −0.04, with z along the axis of Vzz. These counts move charge from anions to cations, so they compare only between sites with like neighbours, and to about 0.03 electron. A positive imbalance makes Vzz more positive, but uneven p orbitals, which aren't counted, often outweigh it.", "At Ba, Rh, Sb1 and Sb2, a coarser mesh of k-points may change the gradient by up to a quarter, or by 0.04 × 10²¹ V/m² where it is small."]}, "run_times": {"this_property": ["r²SCAN+rVV10 single point with electric field gradients (6 atoms, 2,916 k-points): 23 s on 16 vCPUs (AMD EPYC).", "r²SCAN+rVV10 single point with electric field gradients (6 atoms, 1,372 k-points): 38 s on 4 vCPUs (AMD EPYC).", "r²SCAN+rVV10 single point (6 atoms, 726 k-points): 31 s on 4 vCPUs (AMD EPYC).", "Together these used 11 vCPU-minutes."]}}